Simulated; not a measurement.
{"formula": "La2MgPtO6", "space_group": "P2_1/c", "property": "point defect", "of": {"defect": "Pt on Mg's site"}, "method": {"name": "HSE06 supercell at one k-point, with the atoms held where r²SCAN left them after a search in PBEsol, and corrected for its size", "program": "VASP 6.6.1, with our DFT code for the band gap and the permittivities, and pydefect 0.10.1 for the correction", "known_error": "This sort of defect wasn't checked systematically, but donors' levels deeper than 0.1 eV were 0.3 eV from measured ones on average, and anion vacancies' 0.5 eV."}, "notes": ["Charges from +4 to −2 were calculated, in a supercell of 80 atoms whose images lie 11.2 Å apart. There, at one mean-value k-point, away from Γ, VASP relaxed 27 defect structures with PBEsol, and then, with r²SCAN, the best at each charge that the defect held. A relaxation stops, often at its first step in the second functional, once it is predicted to gain under 4 meV more in the first or 8 meV in the second, and that gain is counted. One that runs out of steps may have up to 50 meV left. The size correction (after Kumagai and Oba) uses a static permittivity of 18.6 to 19.2 by axis.", "Where Pt has a partly filled d or f shell, its levels are less sure, since its structures and spins come from semilocal functionals, and a hybrid too can misplace such a shell.", "Each charge's spin was chosen at a k-point that splits degenerate levels, and in PBEsol unless another came close there, so a higher one may be the true one. Only the nearest neighbours are listed, so longer bonds may be left out.", "In such a compound of Pt, HSE06's gap may be too wide as well as too narrow, and the levels' depths err with it.", "The remaining notes are on the crystal's structure and ground state.", "In our tests on compounds of Rh, Ir, Pd, Pt or Au with oxygen or a halogen, the gap in r²SCAN was typically 30 to 50% narrower than HSE06's, which may itself be too wide."], "structure": {"cell": {"a": 5.589, "b": 5.642, "c": 9.692, "beta": 125.23}, "sites": [["La", "4e", 0.2589, 0.0414, 0.7498], ["Mg", "2a", 0, 0, 0], ["Pt", "2d", 0.5, 0, 0.5], ["O", "4e", 0.1695, 0.0187, 0.2519], ["O", "4e", 0.2567, 0.7087, 0.0443], ["O", "4e", 0.3372, 0.2129, 0.0446]], "relaxed_in": "r²SCAN", "starting_structure": "a calculated one from the Open Quantum Materials Database"}, "values": {"host_band_gap_eV": 3.9, "stable_charges": [2, 1, 0, -2], "transition_levels": [{"charges": "+2/+1", "above_valence_band_eV": 1.8, "below_conduction_band_eV": 2.1}, {"charges": "+1/0", "above_valence_band_eV": 2.15, "below_conduction_band_eV": 1.75}, {"charges": "0/-2", "above_valence_band_eV": 2.77, "below_conduction_band_eV": 1.13}]}, "ground_state": {"method": "r²SCAN", "program": "our DFT code", "energy_above_hull_meV_per_atom": 0, "magnetic_order": "none"}, "notes_on_the_results": {"notes": ["VASP then ran HSE06 on five of the defect's structures and on the perfect cell, with the atoms held. Those are the states that were stable in r²SCAN or might become so, with any other spin that lay lowest in PBEsol but that neither of the two could hold, and the hybrid hasn't tested any other charge. The valence-band top is the perfect cell's highest level, moved by r²SCAN's step from its k-point to the true top, and the gap of 3.9 eV is HSE06's by our DFT code. These values leave out spin–orbit coupling, which narrows the ground state's gap by 0.09 eV.", "As the Fermi level rises through the gap, the defect's charge goes from +2 to +1, then 0, then −2. (+2/+1) lies 1.80 eV above the valence-band top and 2.10 eV below the conduction-band bottom. (+1/0) lies 2.15 eV above the valence-band top and 1.75 eV below the conduction-band bottom. (0/−2) lies 2.77 eV above the valence-band top and 1.13 eV below the conduction-band bottom. It takes more than one electron at once (negative U), and there the charge −1 lies 0.39 eV higher.", "Counting from the valence-band top, the study from r²SCAN's energies, in the same gap, has (+2/+1) at 1.88 eV; (+1/0) at 2.12 eV; (0/−2) at 2.75 eV.", "At a charge of +2, it has 6 O at 2.04 Å, where Mg had 6 O at 2.06 Å. At a charge of +1, with one unpaired electron and 57% of the atoms' spin on one Pt, it has 6 O at 2.06 to 2.17 Å, where Mg had 6 O at 2.06 Å. At a charge of 0, with two unpaired electrons and 59% of the atoms' spin on one Pt, it has 6 O at 2.14 Å, where Mg had 6 O at 2.06 Å. At a charge of −2, it has 2 O at 1.99 Å, where Mg had 6 O at 2.06 Å (of which 4 O are now 2.44 to 3.11 Å away), and lies 1.2 Å off the site."]}, "run_times": {"this_property": ["Our DFT code, r²SCAN single point (20 atoms, 36 k-points): 13 s on 4 vCPUs (AMD EPYC).", "Our DFT code, HSE06 single point with band energies (20 atoms, 32 k-points, bands at 1 k-point): 1.9 min on 16 vCPUs (AMD EPYC).", "Our DFT code, r²SCAN single point with band energies (20 atoms, 72 k-points, bands at 4 k-points): 22 s on 4 vCPUs (AMD EPYC).", "Our DFT code, r²SCAN DFPT Γ-point phonons, permittivity and Born charges with their ground state (20 atoms, 75 k-points, further k-points of its own for the field's response): 63 s on 16 vCPUs (AMD EPYC).", "pydefect, finite-size charge corrections, 28 runs: 1 to 4 s each on 4 vCPUs (Intel Xeon), summing to 57 s.", "Its runs, timed or not, include those on the perfect crystal, and the semilocal search for the defect's structures."]}}